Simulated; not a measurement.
{"formula": "Mg4Rh5Ir", "space_group": "P4/mmm", "property": "orbital make-up of the electronic states", "method": {"name": "r²SCAN, with Löwdin's projections of the states", "program": "our DFT code", "known_error": "In our tests on 61 crystals, our DFT code and VASP agreed within 0.05 eV on a centre and 1 point on a share nine times in ten, but another choice of orbitals often changes a share by 10 to 60% of itself, and typically moves a centre by 0.1 eV, or by 0.3 for an early metal's d and 0.7 for a metal's p."}, "notes": ["Our DFT code projects the states on free atoms' orbitals, made orthogonal by Löwdin's method, and our own script averages over energy, so counts and shares are approximate.", "A shell's centre is the mean energy of the middle 80% of its filled states, over all its element's atoms, and its marks are the means around their 10% and 90% points. Its count includes its share of the bonds, so a formally empty shell has one too.", "Energies are from the Fermi level, and states are counted down to −12 eV. A shell may have gaps between its marks, so its centre is a mean and needn't be a level. Weight in a distant band can pull a mark far out, and the centre too.", "Densities of states are of both spins, and are converged to about 5%, except beside narrow peaks and in dips. Those at the Fermi level are averaged over about 0.1 eV, so beside a steep edge they take in its tail.", "The rest of the states lies in shells that aren't named, such as most elements' outer s, or in no orbital, as between the atoms. Most metals' empty p shells aren't projected on, so their neighbours' counts and shares take in part of that weight.", "These states are calculated without spin–orbit coupling, which would split Ir 5d.", "The remaining notes are on the crystal's structure and ground state.", "The magnetic orders were compared without spin–orbit coupling, which is strong on Ir, and can change which is lowest.", "r²SCAN can give a metal moments that are too large, or that the real one lacks, and can choose the wrong order."], "values": {"filled_shells": {"Rh 4d": {"electrons_per_atom": 8.7, "centre_eV": -2.13, "lower_mark_eV": -4.2, "upper_mark_eV": -0.6}, "Ir 5d": {"electrons_per_atom": 7.8, "centre_eV": -3.36, "lower_mark_eV": -5.5, "upper_mark_eV": -0.5}}, "states_at_the_fermi_level_per_eV_per_atom": 0.59, "mean_states_per_eV_per_atom_in_ranges_from_the_fermi_level": {"−1.5 to 0 eV": 1.29, "−0.3 to 0 eV": 0.66, "0 to 0.3 eV": 0.63, "0 to 1.5 eV": 0.47}, "shares_at_the_fermi_level_percent": {"Rh 4d": 57, "Ir 5d": 24, "the rest": 19}, "states_at_the_fermi_level_per_eV_per_atom_of_its_element": {"Rh 4d": 0.67, "Ir 5d": 1.43}}, "structure": {"cell": {"a": 3.038, "c": 15.823}, "sites": [["Mg", "2g", 0, 0, 0.0982], ["Mg", "2g", 0, 0, 0.2948], ["Rh", "1c", 0.5, 0.5, 0], ["Rh", "2h", 0.5, 0.5, 0.1967], ["Rh", "2h", 0.5, 0.5, 0.4002], ["Ir", "1b", 0, 0, 0.5]], "relaxed_in": "r²SCAN", "starting_structure": "a calculated one from the Alexandria database"}, "ground_state": {"method": "r²SCAN", "program": "our DFT code", "energy_above_hull_meV_per_atom": 92, "magnetic_order": "antiferromagnetic"}, "notes_on_the_results": {"notes": ["Within 1.5 eV of the Fermi level the density of states, per eV and atom and averaged over about 0.1 eV, is highest (1.73) at −1.00 eV. Within 1.5 eV of the Fermi level it is lowest (0.26) at the upper end of that range."]}, "run_times": {"this_property": ["Our DFT code, r²SCAN single point with density of states (20 atoms, 432 k-points, 1,452-point k-mesh for the density of states, spin-polarised): 1.9 min on 16 vCPUs (Intel Xeon)."]}}